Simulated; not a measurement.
{"formula": "C7H13Cl2N3OPt", "space_group": "P-1", "property": "orbital make-up of the electronic states", "method": {"name": "r²SCAN+rVV10, with Löwdin's projections of the states", "program": "our DFT code", "known_error": "In our tests on 61 crystals, our DFT code and VASP agreed within 0.05 eV on a centre and 1 point on a share nine times in ten, but another choice of orbitals often changes a share by 10 to 60% of itself, and typically moves a centre by 0.1 eV, or by 0.3 for an early metal's d and 0.7 for a metal's p."}, "notes": ["Our DFT code projects the states on free atoms' orbitals, made orthogonal by Löwdin's method, and our own script averages over energy, so counts and shares are approximate.", "A shell's centre is the mean energy of the middle 80% of its filled states, over all its element's atoms, and its marks are the means around their 10% and 90% points. Its count includes its share of the bonds, so a formally empty shell has one too.", "What a shell has below the lowest energy that is counted, as in the 2s bands of N, O and F, is left out, so its count can be short.", "Energies are from the valence-band top, and states are counted down to −12 eV. A shell may have gaps between its marks, so its centre is a mean and needn't be a level. Weight in a distant band can pull a mark far out, and the centre too.", "The shares of the highest filled and the lowest empty state are means over any states that are degenerate with them. Those within 0.3 eV can differ, since a flatter band nearby can outweigh that state.", "The rest of the states lies in shells that aren't named, such as most elements' outer s, or in no orbital, as between the atoms. Most metals' empty p shells aren't projected on, so their neighbours' counts and shares take in part of that weight.", "These states are calculated without spin–orbit coupling, which would split Pt 5d.", "The remaining notes are on the crystal's structure and ground state.", "In a crystal of molecules, the gap in r²SCAN+rVV10 was typically 35 to 45% narrower than by G₀W₀ in our tests.", "With spin–orbit coupling a gap in r²SCAN+rVV10 is usually too narrow, so it needn't be nearer the real one than the gap without."], "values": {"filled_shells": {"N 2p": {"electrons_per_atom": 3.8, "centre_eV": -6.0, "lower_mark_eV": -9.2, "upper_mark_eV": -2.4}, "H 1s": {"electrons_per_atom": 0.5, "centre_eV": -6.11, "lower_mark_eV": -9.2, "upper_mark_eV": -3.1}, "Pt 5d": {"electrons_per_atom": 8.5, "centre_eV": -1.41, "lower_mark_eV": -5.6, "upper_mark_eV": -0.1}, "C 2p": {"electrons_per_atom": 2.7, "centre_eV": -5.25, "lower_mark_eV": -9.1, "upper_mark_eV": -1.7}, "O 2p": {"electrons_per_atom": 5.0, "centre_eV": -4.1, "lower_mark_eV": -7.9, "upper_mark_eV": -1.8}, "Cl 3p": {"electrons_per_atom": 5.6, "centre_eV": -1.59, "lower_mark_eV": -3.3, "upper_mark_eV": -0.5}}, "shares_within_0.3_eV_of_the_valence_band_top_percent": {"Pt 5d": 59, "Cl 3p": 23, "C 2p": 9, "N 2p": 3, "H 1s": 1, "the rest": 5}, "shares_within_0.3_eV_of_the_conduction_band_bottom_percent": {"C 2p": 65, "N 2p": 22, "Pt 5d": 4, "H 1s": 3, "Cl 3p": 1, "the rest": 6}, "shares_of_the_highest_filled_state_percent": {"Pt 5d": 59, "Cl 3p": 24, "C 2p": 10, "N 2p": 3, "H 1s": 1, "the rest": 3}, "shares_of_the_lowest_empty_state_percent": {"C 2p": 66, "N 2p": 21, "Pt 5d": 3, "H 1s": 2, "the rest": 6}}, "structure": {"cell": {"a": 6.95, "b": 8.585, "c": 9.776, "alpha": 73.16, "beta": 81.05, "gamma": 78.13}, "sites": [["N", "2i", 0.229, 0.2965, 0.2415], ["N", "2i", 0.2464, 0.0027, 0.2023], ["N", "2i", 0.2507, 0.816, 0.4673], ["H", "2i", 0.0068, 0.3321, 0.1067], ["H", "2i", 0.1066, 0.3992, 0.5998], ["H", "2i", 0.1091, 0.798, 0.5054], ["H", "2i", 0.1321, 0.3837, 0.2828], ["H", "2i", 0.1816, 0.5037, 0.6818], ["H", "2i", 0.2118, 0.1811, 0.8532], ["H", "2i", 0.2351, 0.3833, 0.0121], ["H", "2i", 0.2576, 0.617, 0.3753], ["H", "2i", 0.2792, 0.8845, 0.853], ["H", "2i", 0.3263, 0.6661, 0.0819], ["H", "2i", 0.3319, 0.7636, 0.5533], ["H", "2i", 0.367, 0.3295, 0.2259], ["H", "2i", 0.483, 0.6892, 0.3545], ["Pt", "2i", 0.2415, 0.0648, 0.3776], ["C", "2i", 0.168, 0.2946, 0.1019], ["C", "2i", 0.2186, 0.1247, 0.0806], ["C", "2i", 0.2319, 0.0843, 0.952], ["C", "2i", 0.2689, 0.9185, 0.9527], ["C", "2i", 0.2839, 0.8409, 0.207], ["C", "2i", 0.2937, 0.7954, 0.0809], ["C", "2i", 0.3233, 0.7281, 0.3525], ["O", "2i", 0.0728, 0.5006, 0.6302], ["Cl", "2i", 0.2372, 0.1406, 0.5874], ["Cl", "2i", 0.3638, 0.5835, 0.7893]], "relaxed_in": "r²SCAN+rVV10", "starting_structure": "a measured one from the Crystallography Open Database"}, "ground_state": {"method": "r²SCAN+rVV10", "program": "our DFT code", "energy_above_hull_meV_per_atom": 158, "magnetic_order": "none"}, "run_times": {"this_property": ["Our DFT code, r²SCAN+rVV10 single point with density of states (54 atoms, 36 k-points, 336-point k-mesh for the density of states): 2.0 min on 16 vCPUs (Intel Xeon)."]}}